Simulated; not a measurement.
{"formula": "TiNiRhSn", "space_group": "F-43m", "property": "optical response and colour of a metal", "method": {"name": "r²SCAN", "program": "dft", "known_error": "In our tests on 21 metals, its reflectance near 633 nm missed the measured one by 4 percentage points in the median, but by 19 to 28 in copper, TiN and AuAl₂, and in an earlier test by 38 in VN."}, "notes": ["The spectrum is that of independent particles, without local fields or spin–orbit coupling. The free electrons' damping isn't calculated, but taken as 0.1 eV. The transitions between bands are smeared by 0.1 eV, and their lifetimes, which would smooth peaks and dips, are left out.", "A reflectance is a flat surface's at normal incidence, and the colour is that of its mirror reflection in daylight. They and ε are means over polarisations. The film is free-standing and has that mean ε, and the sunlight is AM1.5G. The sphere is far smaller than the wavelength, and a value for a range is a mean over photon energy. The dip is the lowest clear local minimum from 390 to 750 nm, and its place is only rough.", "The lowest plasmon is taken as the first energy at which ε₁ rises through zero with an ε₂ under 2, or under 5 if that zero is sharp. The strongest peak of energy loss can lie far higher. Over 8 eV ε₁ often grazes zero, so the plasmon can be many eV wide, and another zero could have counted. Its energy hasn't been tested against measurement."], "values": {"unscreened_plasma_energy_of_free_electrons_eV": 3.24, "lowest_plasmon_eV": 14.59, "interband_onset_eV": null, "reflectance_percent": {"450 nm": 49, "550 nm": 48, "633 nm": 49, "650 nm": 48}, "permittivity_at_633_nm": {"ε1": 12, "ε2": 20}, "dip_in_reflectance": {"wavelength_nm": 730, "reflectance_percent": 43}, "interband_ε2": {"0.5 eV": 28, "0.75 eV": 39, "1 eV": 21, "1.25 eV": 17, "1.5 eV": 22, "2 eV": 21, "3 eV": 24, "5 eV": 9.6}, "colour_CIELAB": {"L*": 75, "a*": 4, "b*": -1, "C*": 4}, "sunlight_absorbed_by_an_opaque_piece_percent": 49, "daylight_through_a_10_nm_film_percent": 23, "absorption_of_a_small_sphere_in_water_um2_per_um3": {"400 to 700 nm": 9.1, "700 to 1350 nm": 5.4}, "mean_interband_ε2_from_800_to_2500_nm": 26}, "structure": {"cell": {"a": 6.205}, "sites": [["Ti", "4a", 0, 0, 0], ["Ni", "4c", 0.25, 0.25, 0.25], ["Rh", "4d", 0.75, 0.75, 0.75], ["Sn", "4b", 0.5, 0.5, 0.5]], "relaxed_in": "r²SCAN", "starting_structure": "a calculated one from the Open Quantum Materials Database"}, "ground_state": {"method": "r²SCAN", "program": "dft", "energy_above_hull_meV_per_atom": 88, "magnetic_order": "none"}, "notes_on_the_results": {"notes": ["The mean ε₁ first rises through zero at 0.53 eV, but with an ε₂ of 36 that is too damped to count as a plasmon. The lowest zero that is sharp, or has little loss, is the plasmon at 14.59 eV.", "Up to 8 eV, the mean ε₂ of the transitions between bands has local peaks of 40 at 0.7 eV, 22 at 2.1 eV, 28 at 3.1 eV and 8.9 at 7.7 eV. It is already over 1 at 0.3 eV, the lowest energy that is looked at, so no onset is given. A clear window, in which it stays under 1 just above the plasmon, is looked for only where the plasmon lies under 5 eV.", "Between 0.5 and 5 eV, a small sphere of it in water absorbs with its most prominent peak at 1.64 eV, where its cross-section for each volume is 7.7 μm² per μm³ and ε is 7.0 + 16i. By 5 eV that cross-section has risen further, to 56. The sphere's plasmon needs ε₁ near −3.5 and a small ε₂."]}, "run_times": {"this_property": ["r²SCAN single point with independent-particle optics (4 atoms, 1,024 k-points, 65 bands, k·p interpolation between the k-points): 21 s on 4 vCPUs (AMD EPYC)."]}}